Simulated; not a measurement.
{"formula": "BaHo2ZnO5", "space_group": "Pnma", "property": "refractive index and optical absorption", "method": {"name": "r²SCAN by independent particles, moved to HSE06's gap, without excitons, local fields, phonons or spin–orbit coupling", "program": "our DFT code", "known_error": "We have no test with 4f electrons held in the core, and in our tests on 54 other crystals with direct gaps over 1.2 eV, it missed the refractive index measured below the gap by 3% on average."}, "notes": ["The 4f electrons of Ho are held in the core, so every transition from or to them is missing, and the real crystal can absorb light below these onsets.", "The remaining notes are on the crystal's structure and ground state.", "Ho is calculated as trivalent, with its 4f electrons held in the core, so their moment and levels are left out. Its PAW file is pslibrary's, regenerated with an added f projector that was set by agreement with VASP.", "The gap in r²SCAN is usually too narrow, but the 4f levels that are left out, above all Pr's and Tb's, can really lie inside a wide gap, and make the real one narrower still."], "values": {"refractive_index_at_long_wavelengths": 1.98, "electronic_permittivity": 3.93, "refractive_index_at_589_nm": 2.02, "refractive_index_at_589_nm_by_polarisation": {"along a": 2.03, "along b": 2.01, "along c": 2.01}, "birefringence_at_long_wavelengths": 0.016, "birefringence_at_589_nm": 0.018, "abbe_number": 43, "onset_of_direct_absorption_at_1_per_μm_eV": 5.35, "onset_above_band_gap_eV": 0.67, "onset_of_direct_absorption_at_10_per_μm_eV": 5.98, "direct_absorption_at_589_nm_per_μm": 0, "efficiency_of_an_ideal_solar_cell_0.5_μm_thick_by_direct_absorption_percent": 0.0}, "structure": {"cell": {"a": 12.267, "b": 5.682, "c": 7.028}, "sites": [["Ba", "4c", 0.1005, 0.25, 0.0775], ["Ho", "4c", 0.2079, 0.25, 0.6205], ["Ho", "4c", 0.4255, 0.25, 0.9006], ["Zn", "4c", 0.3492, 0.25, 0.309], ["O", "4c", 0.3988, 0.25, 0.5758], ["O", "8d", 0.0658, 0.5021, 0.6651], ["O", "8d", 0.2247, 0.0008, 0.3594]], "relaxed_in": "r²SCAN", "starting_structure": "a measured one from the Crystallography Open Database"}, "ground_state": {"method": "r²SCAN", "program": "our DFT code", "energy_above_hull_meV_per_atom": 0, "magnetic_order_without_4f_moments": "none"}, "notes_on_the_results": {"notes": ["Every transition is moved up by 1.04 eV, which makes the least direct gap 4.68 eV, as in HSE06. That is also its band gap.", "The transition across r²SCAN's least direct gap, at Γ, is forbidden or nearly so: its Kane energy 2|p|²/m is under 0.01 eV. The first transition at that point whose mean Kane energy is 1 eV or more lies 0.71 eV higher.", "Direct absorption that is under 1 per μm, but can still matter in a thick piece, begins at the least direct gap of 4.68 eV.", "Some polarisation reaches 1 per μm at 5.11 eV, and at 5.59 eV all of them do, a spread of 0.48 eV. By axis, it is first reached at 5.37 eV along a, 5.11 eV along b and 5.59 eV along c.", "Up to 12 eV, the mean ε₂, smoothed by 0.1 eV, has peaks of 5.3 at 9.1 eV and 5.3 at 11.2 eV.", "The onsets share the error of HSE06's gap. In our tests on crystals other than halides to which it gave 4 to 6 eV, HSE06 missed 14 measured band gaps by 0.4 eV on average, nearly always too narrow, and 28 edges of absorption by as much, either way."]}, "run_times": {"this_property": ["Our DFT code, HSE06 single point with band energies (36 atoms, 18 k-points, bands at 6 k-points): 9.4 min on 16 vCPUs (AMD EPYC).", "Our DFT code, r²SCAN single point with independent-particle optics (36 atoms, 36 k-points, 18-point k-mesh for the optics, 314 bands, k·p interpolation between the k-points): 4.4 min on 4 vCPUs (AMD EPYC).", "Our DFT code, r²SCAN single point with independent-particle optics (36 atoms, 36 k-points, 1 k-point for the optics, 122 empty bands): 60 s on 4 vCPUs (AMD EPYC).", "Together these used 2.9 vCPU-hours."]}}